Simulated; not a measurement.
{"formula": "AlN", "space_group": "P6_3mc", "property": "point defect", "of": {"defect": "Zn on Al's site"}, "method": {"name": "DD-RSH-CAM supercell at one k-point, with the atoms relaxed from where r²SCAN left them after a search in PBEsol, and corrected for its size, with r²SCAN's changes of energy in a larger supercell of 156 atoms", "program": "VASP 6.6.1, with our DFT code for the band gap and the permittivities, and pydefect 0.10.1 for the correction", "known_error": "Four deep acceptors' levels were 0.4 to 1.2 eV deeper than measured; those tests had no larger supercell and no relaxation in the hybrid. This method failed a later check on impurities of many sorts, though it would have passed without the cases in Ge. It missed 6 of 24 measured levels, and we allowed at most a fifth. With each missed one put at a band edge, it was off by 19% of the gap on average, and a guess of mid-gap by 28%. That leaves out 82 more, which it hadn't settled or hadn't been run for. Of the 17 in hosts other than Ge it missed 3, and was off by 14%, against that guess's 25%."}, "notes": ["Charges from +1 to −1 were calculated, in a supercell of 64 atoms whose images lie 9.6 Å apart. There, at one mean-value k-point, away from Γ, VASP relaxed eleven defect structures with PBEsol, and then, with r²SCAN, the best at each charge that the defect held. A relaxation stops, often at its first step in the second functional, once it is predicted to gain under 4 meV more in the first or 8 meV in the second, and that gain is counted. One that runs out of steps may have up to 50 meV left. The size correction (after Kumagai and Oba) uses a static permittivity of 7.7 to 9.1 by axis.", "No charge more negative than −1 was calculated, so any level at which this Zn takes electrons into its own s shell is missing. Each charge's spin was chosen at a k-point that splits degenerate levels, and in PBEsol unless another came close there, so a higher one may be the true one. Only the nearest neighbours are listed, so longer bonds may be left out.", "The remaining notes are on the crystal's structure and ground state.", "The gap in r²SCAN is typically 20 to 30% too narrow, by our tests."], "caution": "Some of these results are doubtful; see the notes after them.", "values": {"host_band_gap_eV": 6.47, "stable_charges": [1, 0, -1], "further_charges_may_be_stable": true, "transition_levels": [{"charges": "+1/0", "above_valence_band_eV": 0.67, "below_conduction_band_eV": 5.8}, {"charges": "0/-1", "above_valence_band_eV": 1.56, "below_conduction_band_eV": 4.91}], "capture_of_a_carrier": {"charge_before": 0, "captures": "electron", "zero_phonon_line_eV": 4.91, "relaxation_energy_eV": 0.89, "mean_phonon_energy_meV": 70, "huang_rhys_factor": 12.6, "classical_barrier_to_nonradiative_capture_eV": 4.55, "emission_peak_if_radiative_eV": 4.02, "emission_width_at_300_K_eV": 0.63}}, "measured": ["Measured on AlN (wurtzite, P63mc): defect level above the valence band 740 meV (film, for Zn, acceptor, photoluminescence)."], "structure": {"cell": {"a": 3.107, "c": 4.979}, "sites": [["Al", "2b", "1/3", "2/3", 0], ["N", "2b", "1/3", "2/3", 0.3816]], "relaxed_in": "r²SCAN", "starting_structure": "a measured one from the Crystallography Open Database"}, "ground_state": {"method": "r²SCAN", "program": "our DFT code", "energy_above_hull_meV_per_atom": 0, "magnetic_order": "none"}, "notes_on_the_results": {"notes": ["VASP then relaxed the perfect cell and four of the defect's structures in DD-RSH-CAM, on the same lattice. The perfect cell's atoms hardly moved. The valence-band top is the perfect cell's highest level, moved by r²SCAN's step from its k-point to the true top, and the gap of 6.5 eV is DD-RSH-CAM's by our DFT code. DD-RSH-CAM's share of exact exchange falls from 100% at short range to 24% at long range, which is the inverse of the crystal's electronic permittivity, and is half way between at 0.3 Å.", "With r²SCAN, VASP also relaxed the states that are stable or nearly so in a larger supercell, of 156 atoms whose images lie 12.3 Å apart, and corrected them likewise. That changed their energies by 0.00 eV at 0 and −0.02 eV at −1. DD-RSH-CAM wasn't run in that cell, and its energies at those charges are given the same changes.", "As the Fermi level rises through the gap, the defect's charge goes from +1 to 0, then −1. (+1/0) lies 0.67 eV above the valence-band top and 5.80 eV below the conduction-band bottom. (0/−1) lies 1.56 eV above the valence-band top and 4.91 eV below the conduction-band bottom.", "Counting from the valence-band top, the study from r²SCAN's energies, in HSE06's gap of 5.6 eV, has (0/−1) at 1.30 eV. That puts (0/−1) 4.30 eV below HSE06's conduction-band bottom. That study's energy at a charge of 0 isn't plain r²SCAN's, whose self-interaction tends to spread a carrier. The trapped hole's energy is taken from its orbital, as calculated in the same structure without that carrier.", "At a charge of −1, it has 4 N at 2.03 Å, where Al had 4 N at 1.89 Å. At a charge of 0, with one unpaired electron and 63% of the atoms' spin on one N, it has 4 N at 1.97 to 2.30 Å, where Al had 4 N at 1.89 Å. At a charge of +1, with two unpaired electrons and 72% of the atoms' spin on three N, it has 4 N at 1.91 to 2.15 Å, where Al had 4 N at 1.89 Å.", "The defect's own relaxation in DD-RSH-CAM gained 0.17 eV at +1, 0.16 eV at 0 and 0.02 eV at −1. With self-interaction taken out, the study in r²SCAN traps a hole 1.30 eV from the valence-band top, at a charge of 0. Methods can differ by half an eV or more on such a carrier, even on one structure.", "At a charge of 0 the defect can capture an electron from the conduction-band bottom, which frees 4.91 eV. The atoms then move, by 1.8 amu^½ Å in mass-weighted distance, and give 0.89 eV to phonons, so the emission peaks at 4.02 eV. Of that relaxation, 0.24 eV is the correction for the cell's size, mostly for the ions' polarisation beyond it. The motion and its forces are only those within the cell. By the forces that set off that motion, the phonons' mean energy is 70 meV, and so the Huang–Rhys factor is 13. That makes the band 0.59 eV wide at half its height in the cold, and 0.63 eV at 300 K. The two states' parabolas cross 4.6 eV up, which is the classical barrier to capture without light. Any error in DD-RSH-CAM's gap passes into these energies. Stiff modes rule the phonons' mean energy, so the Huang–Rhys factor is a lower bound. This hybrid's light wasn't checked against measurement.", "No starting structure put a second hole into the first one's distortion, so a state with two may lie lower than any here, which would deepen its level or add one.", "The functionals r²SCAN, HSE06 and DD-RSH-CAM agree that this defect can turn negative (an acceptor level), but not on whether it can also turn positive (a donor level): in r²SCAN it is stable at a charge of 0 and −1; in HSE06 and DD-RSH-CAM at +1, 0 and −1. A level counts here however deep it is, and needn't dope the crystal. Further charges may be stable in each. Of the levels that can be compared, (0/−1) differs most: r²SCAN, HSE06 and DD-RSH-CAM put it 23%, 17% and 24% of the way up their gaps, and differ by 7% of the gap. These results aren't independent: each hybrid starts from r²SCAN's structures and spins and tries no other charge, and r²SCAN takes HSE06's band edges.", "Across a series of dopants on Al's site in this crystal, r²SCAN, HSE06 and DD-RSH-CAM mostly agree on the trend of the levels that all three give as values. Among 11 dopants, 52 pairs of those levels have the same charges and lie at least 5% of the gap apart in some functional, and all three put 49 of these pairs in the same order. That leaves out any level that one of them doesn't settle, on which they may agree less. On whether a dopant can turn positive, negative, both or neither anywhere in the gap, they agree for 10 of the 13 whose stable charges all three give.", "The remaining notes are on the crystal's structure and ground state.", "Only estimates put some other structures of this formula higher, so one may still be lower. They rest partly on a stored DFT result in our DFT code's r²SCAN, and partly on structures that a learned potential relaxed, and DFT didn't."]}, "run_times": {"this_property": ["Our DFT code, r²SCAN DFPT permittivity and Born charges with their ground state (4 atoms, 320 k-points, further k-points of its own for the field's response): 12 s on 4 vCPUs (Intel Xeon).", "Our DFT code, RPA@r²SCAN dielectric matrix at one q-point with its ground state (4 atoms, 18 k-points, 374 empty bands, 150 eV screening cutoff): 3 s on 4 vCPUs (AMD EPYC).", "Our DFT code, DD-RSH-CAM single point (4 atoms, 144 k-points): 3 s on 16 vCPUs (AMD EPYC).", "Our DFT code, r²SCAN single point (4 atoms, 320 k-points): 4 s on 4 vCPUs (AMD EPYC).", "Our DFT code, HSE06 single point (4 atoms, 144 k-points): 3 s on 16 vCPUs (AMD EPYC).", "Our DFT code, r²SCAN single point with band energies (4 atoms, 600 k-points, bands at 4 k-points): 4 s on 4 vCPUs (AMD EPYC).", "Our DFT code, r²SCAN DFPT Γ-point phonons, permittivity and Born charges with their ground state (4 atoms, 320 k-points, further k-points of its own for the field's response): 8 s on 4 vCPUs (Intel Xeon).", "pydefect, finite-size charge corrections, 24 runs: 2 to 3 s each on 4 vCPUs, summing to 55 s.", "Its runs, timed or not, include those on the perfect crystal, and the semilocal search for the defect's structures."]}}